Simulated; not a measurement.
{"formula": "Ca2ZnGe2O7", "space_group": "P-42_1m", "property": "dielectric response", "method": {"name": "r²SCAN perturbation theory, at 0 K", "program": "dft", "known_error": "In our tests against measurements, in r²SCAN, electronic permittivities of main-group and closed-shell compounds were typically 4% too high (65 crystals)."}, "notes": ["The indices and the reflectance, at normal incidence, hold well below the gap and above the vibrations, and the polarisability is by Clausius and Mossotti's relation. A single permittivity is a mean over directions, and the single index and the reflectance follow from the mean electronic permittivity. The principal indices are listed lowest first, and the birefringence is their spread.", "Tensors have x along a and y in the plane of a and b, and a Born tensor is that of the atom at its site's listed position, with a row for each direction of the field. An element's sites are numbered in the structure's order.", "The listed frequencies are harmonic, at Γ and transverse, with each degenerate set given once, and a negative one is imaginary. Stability away from Γ wasn't calculated.", "The remaining notes are on the crystal's structure and ground state.", "The gap in r²SCAN is typically 20 to 30% too narrow, by our tests."], "caution": "Some of these results are doubtful; see the notes after them.", "values": {"static_permittivity": null, "electronic_permittivity": 3.13, "ionic_permittivity": null, "refractive_index": 1.77, "principal_refractive_indices": [1.766, 1.766, 1.773], "birefringence": 0.007, "reflectance_below_the_gap": 0.077, "electronic_polarisability_Å3_per_formula_unit": 16.2, "static_permittivity_tensor": null, "electronic_permittivity_tensor": [[3.12, 0, 0], [0, 3.12, 0], [0, 0, 3.14]], "born_charges_e": [{"site": "Ca", "mean": 2.46, "tensor": [[2.39, 0.26, -0.16], [0.26, 2.39, -0.16], [-0.03, -0.03, 2.61]]}, {"site": "Zn", "mean": 2.0, "tensor": [[2.22, -0.05, 0], [0.05, 2.22, 0], [0, 0, 1.54]]}, {"site": "Ge", "mean": 2.91, "tensor": [[2.96, 0.03, 0.02], [0.03, 2.96, 0.02], [-0.01, -0.01, 2.79]]}, {"site": "O1", "mean": -2.0, "tensor": [[-2.16, 0.76, 0], [0.76, -2.16, 0], [0, 0, -1.66]]}, {"site": "O2", "mean": -1.73, "tensor": [[-1.54, -0.08, -0.01], [-0.08, -1.54, -0.01], [0.01, 0.01, -2.12]]}, {"site": "O3", "mean": -1.82, "tensor": [[-1.7, -0.2, 0.12], [-0.27, -2.14, -0.06], [0.13, 0.04, -1.61]]}], "infrared_active_frequencies_cm-1": [37, 95, 120, 124, 141, 149, 182, 184, 214, 226, 226, 246, 256, 283, 301, 307, 409, 416, 469, 507, 524, 526, 722, 723, 772, 778, 806, 858], "permittivity_that_each_adds": null, "other_optical_frequencies_cm-1": [-71, 46, 119, 121, 140, 147, 167, 178, 207, 211, 242, 266, 301, 324, 363, 449, 488, 492, 542, 743, 774, 803, 811], "highest_polar_longitudinal_frequency_cm-1": 868}, "structure": {"cell": {"a": 7.959, "c": 5.155}, "sites": [["Ca", "4e", 0.1661, 0.6661, 0.4917], ["Zn", "2a", 0, 0, 0], ["Ge", "4e", 0.3549, 0.8549, 0.0568], ["O", "2c", 0, 0.5, 0.7985], ["O", "4e", 0.3604, 0.8604, 0.7234], ["O", "8f", 0.0864, 0.1732, 0.7747]], "relaxed_in": "r²SCAN", "starting_structure": "a measured one from the Crystallography Open Database"}, "ground_state": {"method": "r²SCAN", "program": "dft", "energy_above_hull_meV_per_atom": 29, "magnetic_order": "none"}, "notes_on_the_results": {"notes": ["The static permittivity is too unsure to count as a result. A vibration at Γ is imaginary, at 71i cm⁻¹, so in r²SCAN the crystal would distort, unless zero-point motion or heat holds it. The ions' response holds only at a minimum. Moving the atoms along the vibration at 71i cm⁻¹ would lower the space group to P-4. As calculated, the static permittivity would be 15.7 in the plane of a and b and 7.83 along c, with a mean of 13.1.", "The lowest optical vibration's kinetic energy is 48% Ca and 47% O, and the highest one's 94% O.", "By site, the lowest vibration's kinetic energy is 48% Ca and 37% O3."]}, "run_times": {"this_property": ["r²SCAN DFPT Γ-point phonons, permittivity and Born charges with their ground state (24 atoms, 24 k-points, further k-points of its own for the field's response): 64 s on 16 vCPUs (AMD EPYC)."]}}